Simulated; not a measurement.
{"formula": "Ag2CuMgF6", "space_group": "P2_1/c", "property": "altermagnetism and spin splitting", "method": {"name": "r²SCAN+U (U = 3 eV on Cu)", "program": "dft", "known_error": "Its classing of a given order agreed with a second analysis for all 137 antiferromagnets in our tests, and r²SCAN overstated the largest splitting by 40% in the one metal that we set against photoemission (Yang et al., arXiv:2405.12575)."}, "notes": ["These values belong to the calculated collinear order, which may well not be the real one, and another order would have others.", "The remaining notes are on the crystal's structure and ground state.", "In our tests on five chlorides and bromides, the gap in r²SCAN with a U was up to 1.5 eV too narrow. We have tested no fluoride, whose gap may be several eV too narrow.", "r²SCAN+U can choose the wrong magnetic order, or give one to a crystal that really has none.", "Where Cu is beyond divalent, the gap and the moments can be false: r²SCAN with a U gave both to LaCuO₃, whose films are paramagnetic metals (Wang et al., arXiv:2504.07369, 2025)."], "caution": "Some of these results are doubtful; see the notes after them.", "structure": {"cell": {"a": 5.632, "b": 5.654, "c": 9.422, "beta": 126.17}, "sites": [["Ag", "4e", 0.2567, 0.0277, 0.7504], ["Cu", "2a", 0, 0, 0], ["Mg", "2d", 0.5, 0, 0.5], ["F", "4e", 0.1713, 0.011, 0.2435], ["F", "4e", 0.2636, 0.7113, 0.0385], ["F", "4e", 0.3274, 0.2242, 0.0369]], "relaxed_in": "r²SCAN+U (U = 3 eV on Cu)", "starting_structure": "a calculated one from the Alexandria database"}, "values": {"is_altermagnet": true, "largest_spin_moment_within_a_sphere_μB": 0.82, "wave_type": "d", "mean_splitting_in_the_top_1_eV_of_filled_states_eV": 0.003, "mean_splitting_in_the_bottom_1_eV_of_empty_states_eV": 0.0, "largest_splitting_in_those_filled_states_eV": 0.036, "is_clearly_below_other_sorts_of_order": false, "best_other_order_less_best_altermagnet_meV_per_magnetic_atom": 0.1}, "ground_state": {"method": "r²SCAN+U", "program": "dft", "energy_above_hull_meV_per_atom": 12, "magnetic_order": "antiferromagnetic", "kind_of_order_is_decided_in_this_method": false}, "notes_on_the_results": {"notes": ["In the calculated order, spins are opposed in all of the Cu–Cu pairs at 5.49 Å and in all at 5.53 Å. The real crystal's pattern can be another.", "It is an altermagnet, of d-wave type. No translation or inversion takes one spin's atoms to the other's, but a twofold screw rotation does. So the two spins' bands are split, with a sign that changes across two surfaces through Γ. Of the orders that were searched, the best that isn't an altermagnet lies within 0.5 meV per Cu of it, which is too close to rank. That compares the best order of each sort on the structure and k-points of the search's rougher runs, and so leaves out what each gains by relaxing. An order that alternates from cell to cell is no altermagnet. For each of the 7 distinct ways to double the cell, the one that is most like this order was also run, with no atom moved from this order's own relaxed structure. The lowest of those, which alternates across the (1 1 −1) planes, lies within 0.5 meV per Cu of it, which is too close to rank. The energy that is given for the best other order counts the lowest of the doubled cells too.", "The splittings leave out spin–orbit coupling, and are between each band and the same band of the other spin at its k-point. A mean splitting is over a mesh of 1,009 k-points that is skewed to keep off the planes where symmetry allows no splitting. The largest splitting found in the top 1 eV of the filled states is 0.036 eV, between −0.82 and −0.79 eV from the valence top, at a point near k = (0.05, 0.08, 0.19). Bands are paired in order of energy, which understates a splitting where they cross. Here k is in the reciprocal axes of the conventional cell.", "The remaining notes are on the crystal's structure and ground state.", "The magnetic order is undecided, since the lowest states are too close to rank with confidence.", "The gap depends on the order: in r²SCAN+U and on the same k-points, another state, with a net moment of 1.0 μB per formula unit, has a gap that is 0.10 eV narrower."]}, "run_times": {"this_property": ["r²SCAN+U single point with band energies, 2 runs (20 atoms, 150 k-points, bands at 252 k-points, spin-polarised): 55 to 70 s each on 16 vCPUs (AMD EPYC).", "r²SCAN+U single point, 8 runs (spin-polarised): from 21 s (20 atoms, 96 k-points) to 74 s (40 atoms, 48 k-points) on 16 vCPUs (AMD EPYC), summing to 6.4 min.", "Together these used 2.3 vCPU-hours."]}}